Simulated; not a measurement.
{"formula": "BiBO3", "space_group": "P2_1/c", "property": "point defect", "of": {"defect": "Sn on Bi's site"}, "method": {"name": "r²SCAN supercell at one k-point, searched from several starting structures in PBEsol, relaxed in VASP, given its energies by single points in our DFT code, corrected for its size, and set against HSE06's band edges", "program": "VASP 6.6.1 for the supercells' structures, with our DFT code for their energies, our DFT code for the band edges and the permittivity, and pydefect 0.10.1 for the correction", "known_error": "Twenty donors' levels were 0.15 eV from measured ones on average, but the seven deeper than 0.1 eV were 0.4 off and the worst 1.4; formation energies were 0.5 eV off for Schottky and Frenkel pairs, nearly all in halides, and a like calculation of neutral oxygen vacancies was 0.8 eV off. All those tests but the oxygen vacancies' had VASP's energies for the supercells, and not our DFT code's. The cells weren't relaxed again in our DFT code, which would usually change the energies only slightly. A capture's relaxation and emission peak are more sensitive to that."}, "notes": ["Charges from +1 to −1 were calculated, in a supercell of 80 atoms whose images lie 10.1 Å apart. There, at one mean-value k-point, away from Γ, VASP relaxed nine defect structures with PBEsol, and then, with r²SCAN, the best at each charge that the defect held. A relaxation stops, often at its first step in the second functional, once it is predicted to gain under 4 meV more in the first or 8 meV in the second, and that gain is counted. One that runs out of steps may have up to 50 meV left. The size correction (after Kumagai and Oba) uses a static permittivity of 12 to 24 by axis.", "Only the nearest neighbours are listed, so longer bonds may be left out. In such a compound of Bi, HSE06's gap may be too wide as well as too narrow, and the levels' depths err with it. The edges' error also passes into the formation energies of charged states, and of those with a shallow or localised carrier.", "The remaining notes are on the crystal's structure and ground state.", "With spin–orbit coupling a gap in r²SCAN is usually too narrow, so it needn't be nearer the real one than the gap without."], "values": {"host_band_gap_eV": 4.43, "stable_charges": [1, -1], "transition_levels": [{"charges": "+1/-1", "above_valence_band_eV": 2.16, "below_conduction_band_eV": 2.27}], "formation_energy_with_fermi_level_at_valence_band_top_eV": {"+1": -0.62, "0": 1.82, "-1": 3.7}, "formation_energy_with_fermi_level_in_mid_gap_eV": 1.48, "growth_for_these_energies": {"favours_the_defect": "most", "chemical_potentials_from_elements_at_0_K_eV": {"Sn": -1.27, "Bi": 0.0}, "in_equilibrium_with": ["elemental Bi", "solid Bi₄O₃(BO₃)₂ from the Materials Project", "solid Bi₃B₅O₁₂ from the Materials Project", "solid Bi₂Sn₂O₇ from OQMD"]}, "capture_of_a_carrier": {"charge_before": 0, "captures": "electron", "zero_phonon_line_eV": 2.55, "relaxation_energy_eV": 1.27, "mean_phonon_energy_meV": 61, "huang_rhys_factor": 20.9, "classical_barrier_to_nonradiative_capture_eV": 0.32, "emission_peak_if_radiative_eV": 1.28, "emission_width_at_300_K_eV": 0.72}}, "structure": {"cell": {"a": 6.616, "b": 5.052, "c": 8.321, "beta": 109.25}, "sites": [["Bi", "4e", 0.2414, 0.2395, 0.1237], ["B", "4e", 0.2895, 0.7472, 0.8878], ["O", "4e", 0.1651, 0.6229, 0.4663], ["O", "4e", 0.2614, 0.0223, 0.363], ["O", "4e", 0.4296, 0.615, 0.3281]], "relaxed_in": "r²SCAN", "starting_structure": "a measured one from the Crystallography Open Database"}, "ground_state": {"method": "r²SCAN", "program": "our DFT code", "energy_above_hull_meV_per_atom": 0, "magnetic_order": "none"}, "notes_on_the_results": {"notes": ["Aligned by the mean electrostatic potential, HSE06's valence-band top lies 0.51 eV below r²SCAN's, and its conduction-band bottom 0.25 eV above r²SCAN's, whose gap is 3.67 eV with the supercell's settings. These values leave out spin–orbit coupling, which narrows the ground state's gap by 0.46 eV. Unless it is said below, a deep level stays put while those edges move, so its depth changes by that edge's shift.", "The formation energies and levels are from single points in our DFT code with r²SCAN, at the same k-point, on the structures that VASP relaxed: the perfect cell's and the defect's at charges of +1, 0 and −1. The elements' energies are our DFT code's too, as the chemical potentials are. The structures, the spins, the orbitals that decide which states count and the relaxation that follows a capture are VASP's. So are r²SCAN's own gap and band edges above, and the energy by which the perfect crystal traps a carrier, which therefore compares only roughly with the energies here.", "The level (+1/−1) takes more than one electron at once (negative U), and there the charge 0 lies 0.28 eV higher.", "At a charge of −1, it has 6 O at 2.20 to 2.71 Å, where Bi had 6 O at 2.17 to 2.61 Å. At a charge of +1, it has 6 O at 2.05 to 2.26 Å, where Bi had 6 O at 2.17 to 2.61 Å.", "At a charge of 0 the defect can capture an electron from the conduction-band bottom, which frees 2.55 eV. The atoms then move, by 3.7 amu^½ Å in mass-weighted distance, and give 1.27 eV to phonons, so the emission peaks at 1.28 eV. Of that relaxation, 0.34 eV is the correction for the cell's size, mostly for the ions' polarisation beyond it. The motion and its forces are only those within the cell. By the forces that set off that motion, the phonons' mean energy is 61 meV, and so the Huang–Rhys factor is 21. That makes the band 0.65 eV wide at half its height in the cold, and 0.72 eV at 300 K. The two states' parabolas cross 0.32 eV up, which is the classical barrier to capture without light. Any error in HSE06's gap passes into these energies. This capture is at the level (0/−1), 1.88 eV above the valence-band top and 2.55 eV below the conduction-band bottom. That isn't among the levels above, since the state at a charge of 0 misses being stable by 0.28 eV where it comes nearest. In that state, with one unpaired electron and 47% of the atoms' spin on one Sn, it has 6 O at 2.07 to 2.62 Å, where Bi had 6 O at 2.17 to 2.61 Å. Stiff modes rule the phonons' mean energy, so the Huang–Rhys factor is a lower bound. The electron is taken from its band's edge, though by this method it first traps itself in this crystal, by 0.75 eV, which would lower the zero-phonon line by as much. In our tests in GaN, this method's emission peaks were 0.15 to 0.9 eV too low.", "O₂ is taken as no richer than at 1000 K and 1 bar, and all else is at 0 K. With the Fermi level less than 0.62 eV above the valence-band top, or less than 0.73 eV below the conduction-band bottom, its energy is below zero, so it would form until it had pushed the Fermi level back.", "The remaining notes are on the crystal's structure and ground state.", "Without spin–orbit coupling, a wide gap in r²SCAN of an oxide of Bi is typically within about 10% of the measured edge of absorption."]}, "run_times": {"this_property": ["Our DFT code, r²SCAN single point, 2 runs (20 atoms): 7 s (36 k-points) and 19 s (150 k-points) on 4 vCPUs.", "Our DFT code, HSE06 single point with band energies (20 atoms, 24 k-points, bands at 3 k-points): 1.8 min on 16 vCPUs (Intel Xeon).", "Our DFT code, r²SCAN single point with band energies (20 atoms, 72 k-points, bands at 4 k-points): 21 s on 4 vCPUs (AMD EPYC).", "Our DFT code, r²SCAN DFPT Γ-point phonons, permittivity and Born charges with their ground state (20 atoms, 36 k-points, further k-points of its own for the field's response): 41 s on 16 vCPUs (AMD EPYC).", "pydefect, finite-size charge corrections, 10 runs: 1 to 3 s each on 4 vCPUs (AMD EPYC), summing to 20 s.", "Our DFT code, r²SCAN single point, 4 runs (80 atoms, 1 k-point): from 20 s to 50 s (spin-polarised) on 4 vCPUs (Intel Xeon), summing to 1.9 min.", "Its runs, timed or not, include those on the perfect crystal, and any on an element, but not those behind its hull of competing phases."]}}